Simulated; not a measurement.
{"formula": "AuPO4", "space_group": "C2/c", "property": "band gap's change with temperature", "method": {"name": "the non-adiabatic theory of Allen, Heine and Cardona, with r²SCAN's electrons and harmonic phonons from displaced atoms in a supercell", "program": "VASP 6.6.1, with our DFT code for the Born charges and the electronic permittivity; UPET 0.3.1 for the learned potentials; phonopy 4.13.0 to test the phonons; and our own scripts for the force constants, the longest polar waves and Fröhlich's estimate", "known_error": "In our tests on tetrahedral group IV, III–V and II–VI semiconductors, 12 slopes near 300 K were typically 12% off measurement, mostly too gentle, and 15 zero-point shifts 40% off (most against the values in Miglio et al., arXiv:2011.12765), mostly too large in size, but other crystals may err far more: in LiH the method missed nearly all of the gap's measured fall from 0 to 300 K."}, "notes": ["The phonons were calculated in one supercell, of 96 atoms and with one wave vector for its electrons, and interpolated to a mesh of 16×16×10, with a correction for longer polar waves.", "A broadening of the levels by 20 meV leaves the polar phonons' part of the slope unsure by about 20%, and usually too steep.", "With Au, spin–orbit coupling can change an edge and its shift.", "Each shift, and each change of the cell, is from the static crystal, whose atoms are at rest. A band edge's shift is positive upward in energy. The edges' wave vectors are the ground state's, and a real or warm crystal may order its valleys otherwise. Excitons, spin–orbit coupling and the phonons' anharmonicity are left out.", "Fröhlich's binding, αħω, is what the field of the polar phonons alone would give a carrier at its band edge, and is only for comparison. Its mass is the square of the mean of √m over directions and over the edge's bands, a polar phonon's energy from the edge.", "A band edge's k is in the reciprocal vectors of the cell that is given.", "The remaining notes are on the crystal's structure and ground state.", "In our tests on compounds of Rh, Ir, Pd, Pt or Au with oxygen or a halogen, the gap in r²SCAN was typically 30 to 50% narrower than HSE06's, which may itself be too wide."], "caution": "Some of these results are doubtful; see the notes after them.", "values": {"slope_at_300_K_meV_per_K": null, "zero_point_shift_meV": null, "shift_at_300_K_meV": null}, "structure": {"cell": {"a": 7.73, "b": 5.743, "c": 7.73, "beta": 97.72}, "sites": [["Au", "4c", 0.25, 0.25, 0], ["P", "4e", 0, 0.0757, 0.25], ["O", "8f", 0.0205, 0.2267, 0.0882], ["O", "8f", 0.1693, 0.069, 0.7858]], "relaxed_in": "r²SCAN", "starting_structure": "a calculated one from the Materials Project"}, "ground_state": {"method": "r²SCAN", "program": "our DFT code", "energy_above_hull_meV_per_atom": 0, "band_gap_eV": 2.24, "band_gap_with_spin_orbit_eV": 2.28, "magnetic_order": "none"}, "notes_on_the_results": {"notes": ["No value is given.", "In r²SCAN a phonon branch is imaginary or nearly so between the wave vectors that were calculated.", "Either the crystal is close to a distortion or the interpolation fails, and harmonic averages can't be trusted.", "The run's numbers follow all the same, and may be far off.", "At a fixed lattice, zero-point motion moves the valence edge (at the zone-boundary point k = (1, 0, 0)) by +193 meV and the conduction edge (at the zone-boundary point k = (1, 0, 0)) by −342, and so the gap by −535.", "At 300 K these are +211, −659 and −870 meV.", "For comparison, the long-range field of polar phonons alone would bind a hole by 182 meV (α = 2.1, with ⟨√m⟩² = 3.3 electron masses), and an electron by 228 meV (α = 2.6, with ⟨√m⟩² = 5.4 electron masses).", "That is Fröhlich's αħω, with ε∞ = 3.9, ε₀ = 5.8 and a mean polar phonon of 87 meV.", "The phonons' mean energy is 60 meV.", "The atoms' root mean square displacements along one axis at 0 and 300 K are, in pm: O 5.8 and 12.1; P 4.1 and 9.8; Au 3.1 and 9.5.", "The crystal distorts, or has imaginary modes at rest or under a slight strain, in the learned potential PET-OMAD, which relaxes the structure in place of DFT.", "The thermal expansion is left out, since in the learned potential PET-MAD, which relaxes the structure in place of DFT, some modes change so steeply with strain that the approximation fails by 300 K, as it does near a soft mode or in a very anharmonic crystal.", "Taken at face value it gives a mean linear coefficient of 12.6 × 10⁻⁶/K.", "Without the expansion there are no totals.", "At a fixed lattice, the gap changes by −1.437 meV/K near 300 K.", "None of these shifts is settled.", "Halving that mesh moves the shifts at 0 and 300 K by 1 and 24 meV, and the slope by 0.09 meV/K.", "Another valley lies close to the valence edge, and may shift differently.", "Some phonons come out imaginary or next to zero from the interpolation, and the imaginary ones are left out.", "In a first supercell, of 48 atoms, a phonon branch came out imaginary or nearly so between the calculated wave vectors, so the run was repeated in one of 96 atoms, whose result this is.", "In the first supercell the gap's shifts at a fixed lattice, at 0 and 300 K, were −541 and −726 meV, with a slope of −0.943 meV/K, and may be far off.", "In VASP's runs for the vibrations, the gap between the wave vectors of the ground state's edges is 2.15 eV before any shift."]}, "run_times": {"this_property": ["Our DFT code, r²SCAN single point (12 atoms, 96 k-points): 9 s on 4 vCPUs (AMD EPYC).", "Our DFT code, r²SCAN DFPT permittivity and Born charges with their ground state (12 atoms, 96 k-points, further k-points of its own for the field's response): 9 s on 16 vCPUs (AMD EPYC).", "The learned potential PET-OMAD, relaxation, and quasi-harmonic phonons in supercells (12-atom unit cell): 3.0 min on 4 vCPUs (AMD EPYC).", "The learned potential PET-MAD, relaxation, and quasi-harmonic phonons in supercells (12-atom unit cell): 5.1 min on 4 vCPUs (AMD EPYC).", "Our DFT code, r²SCAN single point with band energies, 3 runs (12 atoms, 63 k-points): from 8 s (bands at 13 k-points) to 8 s (bands at 22 k-points) on 4 vCPUs (AMD EPYC), summing to 24 s."]}}